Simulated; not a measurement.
{"formula": "Ba2NBr", "space_group": "R-3m", "property": "infrared spectrum", "method": {"name": "r²SCAN+rVV10, from the harmonic vibrations at Γ and the Born charges, with the response to a field in r²SCAN", "program": "dft", "known_error": "In our tests of r²SCAN on 200 measured infrared and Raman lines of 41 crystals, half of the frequencies were within 1.6% and nine in ten within 7%, soft ones worst, but no intensity was compared with a measurement."}, "notes": ["By symmetry, the optical modes are A1g + Eg, seen in Raman spectra alone; and 2A2u + 2Eu, seen in infrared spectra alone.", "Only a few kinds of bond are examined in naming a mode's motion, so it may also stretch others.", "The lines are at their harmonic, transverse frequencies. Stability away from Γ wasn't calculated. Intensities are areas, averaged over directions and for a mole of the formula as it's written. A relative one has the largest as 100, and is null where symmetry forbids the line. Brackets give the direction of the field that is absorbed. Only the main shares of the kinetic energy are given.", "The remaining notes are on the crystal's structure and ground state.", "A real form can lie above another if it is made at high pressure or temperature. DFT can also misrank two forms, as r²SCAN puts rutile above anatase, and hcp Co above bcc.", "The gap in r²SCAN+rVV10 is typically 20 to 30% too narrow, by our tests."], "values": {"infrared_active_lines": 4, "strongest_line_cm-1": 145, "its_intensity_km_per_mol": 2070, "total_intensity_km_per_mol": 2939, "highest_polar_longitudinal_frequency_cm-1": 411, "lines": [{"frequency_cm-1": 67, "symmetry": "Eu (⊥ c)", "relative_intensity": 16, "raman_active": false, "kinetic_energy": "Br 74%, Ba 24%"}, {"frequency_cm-1": 67, "symmetry": "Eg", "relative_intensity": null, "raman_active": true, "kinetic_energy": "Ba 100%"}, {"frequency_cm-1": 114, "symmetry": "A2u (∥ c)", "relative_intensity": 5, "raman_active": false, "kinetic_energy": "Br 77%, Ba 23%"}, {"frequency_cm-1": 145, "symmetry": "Eu (⊥ c)", "relative_intensity": 100, "raman_active": false, "kinetic_energy": "N 95%", "motion": "stretches Ba–N"}, {"frequency_cm-1": 147, "symmetry": "A1g", "relative_intensity": null, "raman_active": true, "kinetic_energy": "Ba 100%"}, {"frequency_cm-1": 356, "symmetry": "A2u (∥ c)", "relative_intensity": 20, "raman_active": false, "kinetic_energy": "N 96%", "motion": "stretches Ba–N"}]}, "structure": {"cell": {"a": 4.11, "c": 23.607}, "sites": [["Ba", "6c", 0, 0, 0.2714], ["N", "3a", 0, 0, 0], ["Br", "3b", 0, 0, 0.5]], "relaxed_in": "r²SCAN+rVV10", "starting_structure": "a calculated one from the Materials Project"}, "ground_state": {"method": "r²SCAN+rVV10", "program": "dft", "energy_above_hull_meV_per_atom": 7, "magnetic_order": "none"}, "notes_on_the_results": {"notes": ["The Born charges, as means over directions and each element's atoms, are 2.50 for Ba, −3.44 for N and −1.55 for Br. A line's dipole needn't follow from the mean Born charges, since their principal values run from −3.95 to −2.42 for N and from −2.07 to −1.29 for Br.", "The remaining notes are on the crystal's structure and ground state.", "The crystal lies 7 meV per atom above another structure of this formula, one from our own calculations in space group P-3m1."]}, "run_times": {"this_property": ["r²SCAN+rVV10 finite-difference Γ-point phonons with their ground state (4 atoms, 242 k-points): 9 s on 16 vCPUs (AMD EPYC).", "r²SCAN DFPT permittivity and Born charges with their ground state (4 atoms, 242 k-points, further k-points of its own for the field's response): 19 s on 4 vCPUs (AMD EPYC).", "Together these used 3.7 vCPU-minutes."]}}